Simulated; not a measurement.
{"formula": "InP", "space_group": "F-43m", "property": "a dopant's or impurity's charge states, levels and formation energy", "of": {"defect": "Na on In's site"}, "series": ["Guests on In's site in InP (F-43m)", "Na on In's site in different crystals"], "results": {"r²SCAN+rVV10": {"method": {"name": "r²SCAN+rVV10 supercell at one k-point, searched from several starting structures in PBEsol, with more supplied afterwards, corrected for its size, and set against HSE06's band edges, with the energies of the states that are stable or nearly so from a larger supercell of 128 atoms at four k-points", "program": "VASP 6.6.1 for the supercells and the alignment of the band edges, and our DFT code for the host's permittivities, gap in HSE06 and competing phases, with our own scripts for the search, the relaxations and the size correction", "known_error": "As it's run here, against 16 measured levels of s and p elements on a site (12 in Si or Ge), this method was 0.09 eV off on average, or 7% of the gap (34% at worst), where guessing mid-gap is 31% off. That passed our mark. It gave no value for 2 more. The tests of the method as it's run here weren't blind: the calculation, and our rules for which values count, were refined after results on those cases had been seen, though nothing was fitted to them. Localised holes have come out as much as 0.8 eV too deep, which for Zn in Ga₂O₃ was 108% of the measured depth. Formation energies were checked only for 8 interstitial 3d metals in Si, and were 0.43 eV (16%) from measured ones on average, and mostly too low.", "formation_energies": "They are VASP's, all raised by 0.02 eV, which is our DFT code's difference from it on single points at a charge of −2, each with its own elements. That is because VASP's PAW files here are lighter."}, "values": {"host_band_gap_in_HSE06_eV": 1.42, "stable_charges": [0, -1, -2], "further_charges_may_be_stable": true, "transition_levels": [{"charges": "0/-1", "above_valence_band_eV": null, "below_conduction_band_eV": null}, {"charges": "-1/-2", "rests_on": "the carrier's orbital in the distorted cell without it, which avoids self-interaction", "above_valence_band_eV": 0.74, "below_conduction_band_eV": 0.67, "kind": "hole localised at the defect"}], "formation_energy_with_fermi_level_at_valence_band_top_eV": {"0": 3.08, "-1": 3.16, "-2": 3.91}, "formation_energy_with_fermi_level_in_mid_gap_eV": 2.46, "growth_for_these_energies": {"favours_the_defect": "most", "chemical_potentials_from_elements_at_0_K_eV": {"Na": -0.8, "In": -0.5}, "in_equilibrium_with": ["solid NaP from the Materials Project"]}, "unpaired_electrons": {"0": 0, "-1": 1, "-2": 0}}, "bader_charges": {"method": "Bader's partition of r²SCAN+rVV10's density in our DFT code, on VASP's structures and spins, in units of e. They are usually much smaller than formal charges.", "by_the_cell's_charge": {"0": {"guest": 0.83, "atom_that_it_replaces": 0.97, "nearest_neighbours": [{"element": "P", "count": 4, "mean_charge": -0.94, "in_the_perfect_crystal": -0.97}]}, "−2": {"guest": 0.79, "atom_that_it_replaces": 0.97, "nearest_neighbours": [{"element": "P", "count": 4, "mean_charge": -1.07, "in_the_perfect_crystal": -0.97}]}}}, "second_code": {"method": "Our DFT code repeated the stable states in r²SCAN+rVV10 as single points on VASP's structures and spins, with its own PAW files and its own energies of the elements. It then searched each for a lower electronic state, with the spin free and the atoms held. The structures, the band edges, any change in a larger supercell and any hydrogen-like estimate are taken from the first calculation, so those aren't checked. For a localised carrier only the closed shell at its structure was repeated, since its energy is taken from that.", "levels_above_valence_band": {"(−1/−2)": {"VASP_eV": 0.74, "dft_eV": 0.73, "difference_as_percent_of_the_gap": -1.0}}, "formation_energy_from_the_elements_in_mid_gap": {"VASP_eV": 2.13, "dft_eV": 2.16, "difference_as_percent": 1.0}, "search_by_charge": {"0": "It found no state more than 0.05 eV lower.", "−2": "It found no state more than 0.05 eV lower."}}}, "HSE06": {"method": {"name": "HSE06 supercell at one k-point, with the atoms relaxed from where r²SCAN+rVV10 left them after a search in PBEsol, and from its own state with a further hole, and from the structures that were supplied afterwards, and corrected for its size, with r²SCAN+rVV10's changes of energy in a larger supercell of 128 atoms at four k-points", "program": "Our DFT code, after the semilocal runs in VASP 6.6.1, with our own scripts for the search, the relaxations and the size correction", "known_error": "As it's run here, against 18 measured levels of s and p elements on a site (13 in Si or Ge), this method was 0.08 eV off on average, or 9% of the gap (36% at worst), and mostly too high, where guessing mid-gap is 32% off. That passed our mark. The tests of the method as it's run here weren't blind: the calculation, and our rules for which values count, were refined after results on those cases had been seen, though nothing was fitted to them. It usually binds a localised hole less deeply than the study in r²SCAN does."}, "values": {"host_band_gap_eV": 1.42, "stable_charges": [0, -1, -2], "further_charges_may_be_stable": true, "transition_levels": [{"charges": "0/-1", "above_valence_band_eV": 0.31, "below_conduction_band_eV": 1.11}, {"charges": "-1/-2", "above_valence_band_eV": 0.54, "below_conduction_band_eV": 0.88}]}}, "DD-RSH-CAM": {"method": {"name": "DD-RSH-CAM supercell at one k-point, with the atoms relaxed from where r²SCAN+rVV10 left them after a search in PBEsol, and from its own state with a further hole, and from the structures that were supplied afterwards, and corrected for its size, with r²SCAN+rVV10's changes of energy in a larger supercell of 128 atoms at four k-points", "program": "Our DFT code, after the semilocal runs in VASP 6.6.1, with our own scripts for the search, the relaxations and the size correction", "known_error": "As it's run here, against 16 measured levels of s and p elements on a site (13 in Si or Ge), this method was 0.10 eV off on average, or 10% of the gap (42% at worst), and mostly too high, where guessing mid-gap is 31% off. That passed our mark. It gave no value for 2 more. The tests of the method as it's run here weren't blind: the calculation, and our rules for which values count, were refined after results on those cases had been seen, though nothing was fitted to them. Localised holes have come out over 1 eV too deep, which for Li in MgO is over 150% of the measured depth."}, "values": {"host_band_gap_eV": 1.45, "stable_charges": [0, -1, -2], "further_charges_may_be_stable": true, "transition_levels": [{"charges": "0/-1", "above_valence_band_eV": 0.36, "below_conduction_band_eV": 1.09}, {"charges": "-1/-2", "above_valence_band_eV": 0.62, "below_conduction_band_eV": 0.83}], "capture_of_a_carrier": {"charge_before": -1, "captures": "electron", "zero_phonon_line_eV": 0.83, "relaxation_energy_eV": 0.25, "mean_phonon_energy_meV": 20, "huang_rhys_factor": 12.5, "classical_barrier_to_nonradiative_capture_eV": 0.34, "emission_peak_if_radiative_eV": 0.58, "emission_width_at_300_K_eV": 0.28}}}}, "formation_energy_from_the_elements_in_mid_gap": {"about": "The guest comes from its element at 0 K, and any atom that it replaces returns to its own, so no compound limits their chemical potentials. The Fermi level is in the middle of HSE06's gap, and each method has its own lowest charge there. The elements have r²SCAN's structures and magnetic orders in each method, but for weak moments and moves worth under 0.05 eV, and any change that r²SCAN found in a larger supercell is added in each, unless the notes on HSE06 say otherwise. Unless it's noted otherwise, the r²SCAN and rev-vdW-DF2 values are VASP's, shifted by our DFT code's difference from it on single points in r²SCAN. The HSE06 value comes from the same code and supercells as its levels, with no dispersion forces. The rev-vdW-DF2 value comes from single points in VASP on r²SCAN's structures and spins, at each charge within 0.5 eV of the lowest in r²SCAN. HSE06's and rev-vdW-DF2's formation energies haven't been checked against measurements. The charge in mid-gap is −1 in r²SCAN+rVV10, −2 in HSE06.", "r²SCAN+rVV10": {"program": "VASP, shifted towards our DFT code", "charge": -1, "energy_eV": 2.16}, "HSE06": {"program": "our DFT code", "charge": -2, "energy_eV": 2.32, "by_charge_with_fermi_level_at_valence_band_top_eV": {"0": 2.89, "−1": 3.2, "−2": 3.74}}, "rev-vdW-DF2": {"no_value": "In r²SCAN the state in mid-gap has a localised carrier that this functional isn't expected to hold, so it wasn't run."}, "agreement": {"on_the_sign": "they agree", "spread_eV": 0.16, "spread_as_percent_of_the_mean_size": 7}}, "explaining_quantities": {"about": "These are for the first supercell, and the charges that came out stable, except those whose energy is only an estimate. Each functional relaxes from the last one's structure, and stops once it's predicted to gain under 8 meV more (16 in r²SCAN, after its first step), so distances may be a few hundredths of an Å off its own minimum, or still the last one's. One k-point can split bonds that should be equal, by as much as 6% for a soft centre in a narrow gap, and so a splitting of that size doesn't show a real distortion. A guest's move off its site may be false too. Orbitals are Kohn–Sham ones at the supercell's one k-point, which misses the band edges, and count from that functional's own valence-band top with no correction for the cell's charge, so they aren't transition levels. The nearest atoms needn't all be bonded.", "host_band_edges_on_r²SCAN+rVV10's_structure_with_the_mean_potentials_aligned": {"r²SCAN+rVV10": {"valence_band_top_eV": 0.0, "conduction_band_bottom_eV": 1.06}, "HSE06": {"valence_band_top_eV": -0.24, "conduction_band_bottom_eV": 1.18}}, "host_static_permittivity_in_r²SCAN_principal_values": [12.5, 12.5, 12.5], "r²SCAN+rVV10": {"moments_and_shares": "within VASP's atomic spheres", "nearest_atoms_of_the_replaced_atom_Å": {"P": [2.54, 2.55, 2.55, 2.55]}, "by_charge": {"0": {"nearest_atoms_Å": {"P": [2.71, 2.71, 2.78, 2.84]}, "guest_off_its_site_Å": 0.79, "largest_move_of_a_host_atom_Å": 1.08, "the_cell's_moment_μB": 0, "highest_filled_orbital": {"eV": -0.17, "percent_on_the_guest": 0}, "lowest_empty_orbital": {"eV": 1.66, "percent_on_the_guest": 1}}, "-1": {"nearest_atoms_Å": {"P": [2.63, 2.64, 2.64, 2.66]}, "largest_move_of_a_host_atom_Å": 0.46, "percent_of_the_trapped_carrier_on_the_guest": 2}, "-2": {"nearest_atoms_Å": {"P": [2.58, 2.58, 2.59, 2.59]}, "guest_off_its_site_Å": 0.07, "largest_move_of_a_host_atom_Å": 0.07, "the_cell's_moment_μB": 0, "highest_filled_orbital": {"eV": 0.22, "percent_on_the_guest": 1}, "lowest_empty_orbital": {"eV": 2.18, "percent_on_the_guest": 0}}}}, "HSE06": {"moments_and_shares": "Hirshfeld's and Voronoi's, in our DFT code", "nearest_atoms_of_the_replaced_atom_Å": {"P": [2.54, 2.55, 2.55, 2.55]}, "by_charge": {"0": {"nearest_atoms_Å": {"P": [2.7, 2.7, 2.77, 2.87]}, "guest_off_its_site_Å": 0.73, "largest_move_of_a_host_atom_Å": 1.07, "the_cell's_moment_μB": 0, "highest_filled_orbital": {"eV": -0.22, "percent_on_the_guest": 0}, "lowest_empty_orbital": {"eV": 2.21, "percent_on_the_guest": 2}}, "-1": {"no_atom_moved_in_this_functional": true, "nearest_atoms_Å": {"P": [2.63, 2.64, 2.64, 2.66]}, "largest_move_of_a_host_atom_Å": 0.46, "the_cell's_moment_μB": 1, "moment_on_the_guest_μB": 0.04, "highest_filled_orbital": {"eV": -0.02, "percent_on_the_guest": 4}, "lowest_empty_orbital": {"eV": 0.7, "percent_on_the_guest": 7}}, "-2": {"no_atom_moved_in_this_functional": true, "nearest_atoms_Å": {"P": [2.58, 2.58, 2.59, 2.59]}, "guest_off_its_site_Å": 0.07, "largest_move_of_a_host_atom_Å": 0.07, "the_cell's_moment_μB": 0, "highest_filled_orbital": {"eV": 0.14, "percent_on_the_guest": 4}, "lowest_empty_orbital": {"eV": 2.63, "percent_on_the_guest": 0}}}}, "DD-RSH-CAM": {"moments_and_shares": "Hirshfeld's and Voronoi's, in our DFT code", "nearest_atoms_of_the_replaced_atom_Å": {"P": [2.54, 2.55, 2.55, 2.55]}, "by_charge": {"0": {"nearest_atoms_Å": {"P": [2.69, 2.69, 2.76, 2.85]}, "guest_off_its_site_Å": 0.77, "largest_move_of_a_host_atom_Å": 1.08, "the_cell's_moment_μB": 0, "highest_filled_orbital": {"eV": -0.22, "percent_on_the_guest": 0}, "lowest_empty_orbital": {"eV": 2.22, "percent_on_the_guest": 2}}, "-1": {"no_atom_moved_in_this_functional": true, "nearest_atoms_Å": {"P": [2.63, 2.64, 2.64, 2.66]}, "largest_move_of_a_host_atom_Å": 0.46, "the_cell's_moment_μB": 1, "moment_on_the_guest_μB": 0.04, "highest_filled_orbital": {"eV": -0.01, "percent_on_the_guest": 5}, "lowest_empty_orbital": {"eV": 0.83, "percent_on_the_guest": 6}}, "-2": {"no_atom_moved_in_this_functional": true, "nearest_atoms_Å": {"P": [2.58, 2.58, 2.59, 2.59]}, "guest_off_its_site_Å": 0.07, "largest_move_of_a_host_atom_Å": 0.07, "the_cell's_moment_μB": 0, "highest_filled_orbital": {"eV": 0.15, "percent_on_the_guest": 4}, "lowest_empty_orbital": {"eV": 2.71, "percent_on_the_guest": 0}}}}}, "structure": {"host": {"relaxed_in": "r²SCAN+rVV10", "relaxed_by": "our DFT code", "cell": {"a": 5.886}, "sites": [["In", "4a", 0, 0, 0], ["P", "4c", 0.25, 0.25, 0.25]], "starting_structure": "a measured one from the Crystallography Open Database"}, "defect_in_r²SCAN+rVV10": {"supercell_vectors_Å": [[-8.829, 0.0, 8.829], [0.0, 8.829, 8.829], [-8.829, 8.829, 0.0]], "the_16_nearest_atoms_from_the_guest_by_charge_Å": {"0": [["P", 1.0, 1.88, 1.67], ["P", -1.69, 1.86, -1.01], ["P", -1.87, -0.91, 1.84], ["P", 1.79, -1.25, -1.81], ["In", 2.71, -2.49, 0.32], ["In", -0.33, -2.48, -2.73], ["In", 2.56, 1.12, -2.58], ["In", -0.45, -2.34, 3.34], ["In", -3.37, -2.35, 0.42], ["In", 2.5, 0.62, 3.25], ["In", -3.27, 0.62, -2.52], ["P", 1.05, -3.76, 1.78], ["P", -1.8, -3.76, -1.07], ["In", 2.48, 3.55, 0.51], ["In", -0.54, 3.54, -2.49], ["P", 4.02, -0.92, 1.84]], "-1": [["P", -1.67, -1.2, 1.64], ["P", 1.26, 1.72, 1.55], ["P", -1.57, 1.7, -1.28], ["P", 1.57, -1.44, -1.59], ["In", 2.85, -2.71, 0.18], ["In", -0.21, -2.7, -2.88], ["In", 2.81, 0.38, -2.84], ["In", -0.23, -2.62, 3.09], ["In", -3.13, -2.62, 0.19], ["In", 2.73, 0.37, 3.06], ["In", -3.08, 0.37, -2.75], ["In", 2.72, 3.24, 0.21], ["In", -0.24, 3.23, -2.74], ["In", -3.1, 0.27, 3.07], ["In", -0.14, 3.18, 3.02], ["In", -3.04, 3.17, 0.11]], "-2": [["P", 1.51, -1.43, -1.53], ["P", -1.53, -1.44, 1.5], ["P", 1.46, 1.55, 1.46], ["P", -1.47, 1.54, -1.47], ["In", -0.06, -2.86, 2.92], ["In", 2.92, -2.86, -0.07], ["In", 0.04, -2.86, -2.94], ["In", 2.91, 0.13, 2.9], ["In", -2.94, -2.86, 0.04], ["In", -2.92, 0.12, -2.92], ["In", -2.94, 0.02, 2.92], ["In", 2.93, 0.02, -2.95], ["In", 2.91, 2.99, 0.03], ["In", 0.03, 2.99, 2.91], ["In", -2.92, 2.98, -0.06], ["In", -0.05, 2.98, -2.93]]}}}, "notes": {"on all the methods": ["Charges from 0 to −2 were calculated, in a supercell of 54 atoms whose images lie 12.5 Å apart. There, at one mean-value k-point, away from Γ, VASP relaxed 22 defect structures with PBEsol, and then, with r²SCAN+rVV10, the best at each charge that the defect held. A relaxation stops, often at its first step in the second functional, once it is predicted to gain under 4 meV more in the first or 8 meV in the second (16 after its first step), and that gain is counted. One that runs out of steps may have up to 50 meV left. The size correction (after Kumagai and Oba) uses a static permittivity of 12.5. Of the structures in PBEsol, 12 began from random distortions, at charges of 0, −1 and −2. Where PBEsol left other forms near the best there, the lowest few were relaxed in r²SCAN+rVV10 too. That stage found no clearly lower state that is counted. After all that, one more structure was supplied, since other runs of ours suggested a lower state or a further stable charge. At 0 there was one from a separate search of ours for the same defect, in r²SCAN and HSE06, whose moves of the atoms were copied from a wider supercell. That one was relaxed in r²SCAN+rVV10 in the first supercell and, if it was sound there, in the larger one, which decides. That lowered r²SCAN+rVV10's own state by 0.20 eV at 0. No such find was supplied at other charges, whose changes in the larger supercell stay as they were.", "No run was made at a positive charge, since the search stops where PBEsol shows no level of the defect's own for more holes, so such a state isn't ruled out.", "This Na has no valence electron left to give once the defect's charge is −2, so at 0 the further holes are on the host's atoms.", "Only the nearest neighbours are listed, so longer bonds may be left out.", "Every value leaves out spin–orbit coupling, which in r²SCAN+rVV10 narrows the host's gap by 0.03 eV (3%).", "The host was relaxed with its symmetry kept. On a coarser k-mesh that both codes took, VASP's gap with the supercell's PAW files differs from our DFT code's in HSE06 by −0.004 eV (−0.2%), and in DD-RSH-CAM by −0.016 eV (−1.1%).", "DD-RSH-CAM's share of exact exchange comes from the electronic permittivity in r²SCAN, and wasn't made self-consistent. Fitted to the screening in the random-phase approximation on r²SCAN's bands, its inverse range is 1.20 Å⁻¹.", "The search can still miss a lower structure. In 91 settled defects of a random sample, twelve further random starting structures at each charge that they held lowered the least energy at some Fermi level by over 0.1 eV in 11, in r²SCAN's first supercell. The median of those falls was 0.4 eV (17% of the gap), and the largest 1.9 eV. Counting unstable charges too, 27 of 424 states fell by over 0.1 eV. This record's values include no such further random structures.", "To scale any error here, 0.1 eV is 7.1% of this crystal's gap in HSE06. The tests and other runs of ours that the methods' notes cite mostly used earlier builds of the programs."], "on r²SCAN+rVV10": ["Aligned by the mean electrostatic potential, HSE06's valence-band top lies 0.24 eV below r²SCAN+rVV10's, and its conduction-band bottom 0.12 eV above r²SCAN+rVV10's, whose gap is 1.06 eV with the supercell's settings. Unless it is said below, a deep level stays put while those edges move, so its depth changes by that edge's shift.", "With r²SCAN+rVV10, VASP also relaxed the states that are stable or nearly so in a larger supercell, of 128 atoms whose images lie 16.6 Å apart, and corrected them likewise. That changed their energies by +0.39 eV at 0, +0.07 eV at −1, +0.11 eV at −1 with the hole trapped and −0.05 eV at −2. In that cell they and the perfect crystal were last relaxed with four k-points in place of one, which by itself changed their energies by up to 0.06 eV, except that a state with a trapped or a widely spread carrier kept one, and takes that change from a state without it. The results include those changes, while the structures and the relaxation that follows a capture are the first cell's. Any other charge takes the change of the nearest one that was repeated without a trapped carrier. Counting from the valence-band top, the first cell alone gave (0/−1) unsettled at 0.36 eV; (−1/−2) at 0.90 eV. A still larger cell might move (−1/−2) and the formation energy by up to as much again, either way.", "The level (0/−1) isn't settled, since if the localised hole comes out too deep, it comes out too near the valence band. The crossing (0/−2) doesn't depend on that, and lies 0.41 eV above the valence-band top. At the level (−1/−2) the hole is localised on a single P (one with 3 In and 1 Na neighbours). Its energy is taken from the orbital that it empties, in the distorted cell with that orbital filled, since r²SCAN would spread it out, and moves with the valence-band top from r²SCAN to HSE06.", "At a charge of −2, it has 4 P at 2.58 Å, where In had 4 P at 2.55 Å. At a charge of 0, it has 4 P at 2.71 to 2.84 Å, where In had 4 P at 2.55 Å, and lies 0.8 Å off the site, and 2 P atoms have moved 0.9 to 1.1 Å off their sites, and two P have formed a bond of 2.27 Å. At a charge of −1 the defect has the localised hole. 45% of its orbital is on one P, with 17% in all on two more P, up to 4.6 Å away. The first P's 3 bonds to In, of 2.48 Å, lengthen by 0.04 Å, and its bond to Na, of 2.58 Å, lengthens by 0.08 Å. The P moves 0.30 Å relative to those neighbours.", "The following capture's numbers are only for information, and aren't settled, since the carrier is loosely trapped, and in an earlier test in GaN such a one's emission came out 0.8 eV too low, or 23% of its gap. At a charge of −1 the defect can capture an electron from the conduction-band bottom, which frees 0.67 eV. The atoms then move, by 4.2 amu^½ Å in mass-weighted distance, and give 0.30 eV to phonons, so the emission peaks at 0.37 eV. Of that relaxation, 0.09 eV is the correction for the cell's size, mostly for the ions' polarisation beyond it. The motion and its forces are only those within the cell. By the forces that set off that motion, the phonons' mean energy is 20 meV, and so the Huang–Rhys factor is 15. That makes the band 0.18 eV wide at half its height in the cold, and 0.30 eV at 300 K. The two states' parabolas cross 0.12 eV up, which is the classical barrier to capture without light. Any error in HSE06's gap passes into these energies.", "These numbers aren't settled, and are only for information. Counted from the valence-band top, the runs put the level (0/−1) at 0.08 eV.", "In GaN, two holes that spread as far over their neighbours as this one still came out about 0.2 eV too deep, or 6% of its gap, in the larger supercell.", "The chemical potentials rest on energies at 0 K in r²SCAN+rVV10, by our DFT code, of the elements, the host and any competing phases, each relaxed within its symmetry and searched for lower magnetic states in small cells. Those phases were picked from lists of known and predicted crystals by earlier calculations and learned potentials' estimates, so one may have been missed. Unmeasured cells that seem to be only the host with a little of the guest weren't counted.", "The formation energy depends only on the difference between the two chemical potentials, and other pairs may give the same."], "on HSE06": ["Our DFT code then relaxed the perfect cell and six of the defect's structures in HSE06, on the same lattice but without dispersion forces. The perfect cell's atoms hardly moved. The valence-band top is the perfect cell's highest level, moved by HSE06's step from its k-point to the true top, and the gap of 1.4 eV is HSE06's by our DFT code.", "At each structure's end our DFT code searched for a lower electronic state, with the net spin free. The atoms were held in that search, so it can miss a state that is lower only once they have moved. For the states that count it found none more than 0.03 eV lower.", "At a charge of 0 the defect was also relaxed from this hybrid's state at a charge of −1, with a further hole put on another P nearby, which gave no clearly lower state with that hole trapped. Last, this hybrid relaxed the defect straight from each supplied structure. At 0 that gave the state that counts, whose gain on relaxing is from there.", "With r²SCAN+rVV10, VASP also relaxed the states that are stable or nearly so in a larger supercell, of 128 atoms whose images lie 16.6 Å apart, and corrected them likewise. That changed their energies by +0.39 eV at 0, +0.11 eV at −1 and −0.05 eV at −2. In that cell they and the perfect crystal were last relaxed with four k-points in place of one, which by itself changed their energies by up to 0.06 eV, except that a state with a trapped or a widely spread carrier kept one, and takes that change from a state without it. HSE06 wasn't run in that cell, and its energies at those charges are given the same changes. A still larger cell might move a level by up to as much again, either way. Any other charge takes the change of the nearest one that was repeated without a trapped carrier. Where its own hole is spread and not trapped, that state takes the change of the one without it.", "As the Fermi level rises through the gap, the defect's charge goes from 0 to −1, then −2. (0/−1) lies 0.31 eV above the valence-band top and 1.11 eV below the conduction-band bottom. (−1/−2) lies 0.54 eV above the valence-band top and 0.88 eV below the conduction-band bottom. No positive state was found to be stable in the gap.", "Counting from the valence-band top, the study from r²SCAN+rVV10's energies, in the same gap, has (0/−1) unsettled at 0.08 eV; (−1/−2) at 0.74 eV. That study's energy at a charge of −1 isn't plain r²SCAN's, whose self-interaction tends to spread a carrier. The trapped hole's energy is taken from its orbital, as calculated in the same structure without that carrier.", "At a charge of −2, it has 4 P at 2.58 Å, where In had 4 P at 2.55 Å. At a charge of −1, with one unpaired electron and 50% of the atoms' spin on one P, it has 4 P at 2.63 to 2.66 Å, where In had 4 P at 2.55 Å, and lies 0.4 Å off the site. At a charge of 0, it has 4 P at 2.70 to 2.87 Å, where In had 4 P at 2.55 Å, and lies 0.7 Å off the site, and 2 P atoms have moved 0.9 to 1.1 Å off their sites, and two P have formed a bond of 2.26 Å.", "The defect's own relaxation in HSE06 gained 0.43 eV at 0, 0.00 eV at −1 and 0.00 eV at −2. With self-interaction taken out, the study in r²SCAN traps a hole 0.74 eV from the valence-band top, at a charge of −1. Methods can differ by half an eV or more on such a carrier, even on one structure.", "At a charge of −1 the defect can capture an electron from the conduction-band bottom, which frees 0.88 eV. The atoms then move, by 4.2 amu^½ Å in mass-weighted distance, and give 0.25 eV to phonons, so the emission peaks at 0.63 eV. Of that relaxation, 0.03 eV is the correction for the cell's size, mostly for the ions' polarisation beyond it. The motion and its forces are only those within the cell. By the forces that set off that motion, the phonons' mean energy is 20 meV, and so the Huang–Rhys factor is 13. That makes the band 0.16 eV wide at half its height in the cold, and 0.27 eV at 300 K. The two states' parabolas cross 0.39 eV up, which is the classical barrier to capture without light. Any error in HSE06's gap passes into these energies. Stiff modes rule the phonons' mean energy, so the Huang–Rhys factor is a lower bound. This hybrid's light, as it's calculated here, wasn't checked against measurement. This capture's relaxation rests on one k-point in the first supercell, and has no usable check on more. ", "These further numbers aren't settled. Another state at a charge of −1 isn't counted, since a carrier has a wide orbital, which in so small a cell gains too much by exchange with itself. If it is counted, then by HSE06's own states, at 0, −1 and −2, (0/−1) lies 0.18 eV above the valence-band top, and (−1/−2) lies 0.67 eV above the valence-band top. The energy of so spread a hole depends on the cell. At its one k-point, the perfect crystal's highest filled level lies 0.14 eV below the valence-band top, and the hole gains up to 0.10 eV by exchange with itself.", "The charge −1 is stable by only 0.12 eV, which is within this method's error, so it may not be stable at all.", "The search can miss holes that are trapped on separate anions, and the hybrid was given a further start for them only where its notes say so, on one choice of atoms. So a state with several holes may lie lower than any here, by some tenths of an eV or more, which would move or add levels on the valence band's side."], "on DD-RSH-CAM": ["Our DFT code then relaxed the perfect cell and six of the defect's structures in DD-RSH-CAM, on the same lattice but without dispersion forces. The perfect cell's atoms hardly moved. The valence-band top is the perfect cell's highest level, moved by DD-RSH-CAM's step from its k-point to the true top, and the gap of 1.5 eV is DD-RSH-CAM's by our DFT code. DD-RSH-CAM's share of exact exchange falls from 100% at short range to 10% at long range, which is the inverse of the crystal's electronic permittivity, and is half way between at 0.4 Å.", "At each structure's end our DFT code searched for a lower electronic state, with the net spin free. The atoms were held in that search, so it can miss a state that is lower only once they have moved. For the states that count it found none more than 0.03 eV lower.", "At a charge of 0 the defect was also relaxed from this hybrid's state at a charge of −1, with a further hole put on another P nearby, which gave no clearly lower state with that hole trapped. Last, this hybrid relaxed the defect straight from each supplied structure. At 0 that gave the state that counts, whose gain on relaxing is from there.", "With r²SCAN+rVV10, VASP also relaxed the states that are stable or nearly so in a larger supercell, of 128 atoms whose images lie 16.6 Å apart, and corrected them likewise. That changed their energies by +0.39 eV at 0, +0.11 eV at −1 and −0.05 eV at −2. In that cell they and the perfect crystal were last relaxed with four k-points in place of one, which by itself changed their energies by up to 0.06 eV, except that a state with a trapped or a widely spread carrier kept one, and takes that change from a state without it. DD-RSH-CAM wasn't run in that cell, and its energies at those charges are given the same changes. A still larger cell might move a level by up to as much again, either way. Any other charge takes the change of the nearest one that was repeated without a trapped carrier. Where its own hole is spread and not trapped, that state takes the change of the one without it.", "As the Fermi level rises through the gap, the defect's charge goes from 0 to −1, then −2. (0/−1) lies 0.36 eV above the valence-band top and 1.09 eV below the conduction-band bottom. (−1/−2) lies 0.62 eV above the valence-band top and 0.83 eV below the conduction-band bottom. No positive state was found to be stable in the gap.", "Counting from the valence-band top, the study from r²SCAN+rVV10's energies, in HSE06's gap of 1.4 eV, has (0/−1) unsettled at 0.08 eV; (−1/−2) at 0.74 eV. That puts (−1/−2) 0.67 eV below HSE06's conduction-band bottom. That study's energy at a charge of −1 isn't plain r²SCAN's, whose self-interaction tends to spread a carrier. The trapped hole's energy is taken from its orbital, as calculated in the same structure without that carrier.", "At a charge of −2, it has 4 P at 2.58 Å, where In had 4 P at 2.55 Å. At a charge of −1, with one unpaired electron and 49% of the atoms' spin on one P, it has 4 P at 2.63 to 2.66 Å, where In had 4 P at 2.55 Å, and lies 0.4 Å off the site. At a charge of 0, it has 4 P at 2.69 to 2.85 Å, where In had 4 P at 2.55 Å, and lies 0.8 Å off the site, and 2 P atoms have moved 0.9 to 1.1 Å off their sites, and two P have formed a bond of 2.26 Å.", "The defect's own relaxation in DD-RSH-CAM gained 0.49 eV at 0, 0.00 eV at −1 and 0.00 eV at −2. With self-interaction taken out, the study in r²SCAN traps a hole 0.74 eV from the valence-band top, at a charge of −1. Methods can differ by half an eV or more on such a carrier, even on one structure.", "At a charge of −1 the defect can capture an electron from the conduction-band bottom, which frees 0.83 eV. The atoms then move, by 4.2 amu^½ Å in mass-weighted distance, and give 0.25 eV to phonons, so the emission peaks at 0.58 eV. Of that relaxation, 0.03 eV is the correction for the cell's size, mostly for the ions' polarisation beyond it. The motion and its forces are only those within the cell. By the forces that set off that motion, the phonons' mean energy is 20 meV, and so the Huang–Rhys factor is 13. That makes the band 0.17 eV wide at half its height in the cold, and 0.28 eV at 300 K. The two states' parabolas cross 0.34 eV up, which is the classical barrier to capture without light. Any error in DD-RSH-CAM's gap passes into these energies. Stiff modes rule the phonons' mean energy, so the Huang–Rhys factor is a lower bound. This hybrid's light, as it's calculated here, wasn't checked against measurement. This capture's relaxation rests on one k-point in the first supercell, and has no usable check on more. ", "These further numbers aren't settled. Another state at a charge of −1 isn't counted, since a carrier has a wide orbital, which in so small a cell gains too much by exchange with itself. If it is counted, then by DD-RSH-CAM's own states, at 0, −1 and −2, (0/−1) lies 0.23 eV above the valence-band top, and (−1/−2) lies 0.70 eV below the conduction-band bottom. The energy of so spread a hole depends on the cell. At its one k-point, the perfect crystal's highest filled level lies 0.14 eV below the valence-band top, and the hole gains up to 0.17 eV by exchange with itself.", "The search can miss holes that are trapped on separate anions, and the hybrid was given a further start for them only where its notes say so, on one choice of atoms. So a state with several holes may lie lower than any here, by some tenths of an eV or more, which would move or add levels on the valence band's side."]}, "run_times": ["HSE06 single point, with a search for lower states, in our DFT code, 2 runs (54 atoms): 8 to 12 s each on one H200.", "HSE06 relaxation, with a search for lower states, in our DFT code, 5 runs (54 atoms): 11 to 21 s each on one H200.", "HSE06 band edges of the host in our DFT code (2 atoms): 5 s on 16 vCPUs (AMD EPYC).", "DD-RSH-CAM single point, with a search for lower states, in our DFT code, 2 runs (54 atoms): 13 to 19 s each on one H200.", "DD-RSH-CAM relaxation, with a search for lower states, in our DFT code, 5 runs (54 atoms): 14 to 34 s each on one H200.", "DD-RSH-CAM band edges of the host in our DFT code (2 atoms): 6 s on 16 vCPUs (AMD EPYC).", "HSE06 relaxation, with a search for lower states, in our DFT code, 2 runs (54 atoms): 392 to 659 s each on 8 vCPUs (AMD EPYC, Intel Xeon).", "DD-RSH-CAM relaxation, with a search for lower states, in our DFT code, 2 runs (54 atoms): 351 to 1,260 s each on 8 vCPUs (AMD EPYC, Intel Xeon).", "HSE06 single point of a reference in our DFT code, 2 runs (1 atoms): 14 to 15 s each on 8 vCPUs (AMD EPYC).", "r²SCAN+rVV10 single point, with a search for lower states, in our DFT code, 4 runs (54 atoms): 28 to 65 s each on 8 vCPUs (AMD EPYC).", "r²SCAN+rVV10 single point of a reference in our DFT code, 2 runs (1 atoms): 3 to 8 s each on 8 vCPUs (AMD EPYC, Intel Xeon)."]}